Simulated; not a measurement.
{"formula": "Tb5As2O10Cl", "space_group": "C2/m", "property": "band gap", "method": {"name": "HSE06, without phonons or spin–orbit coupling", "program": "our DFT code", "known_error": "In our tests on crystals other than halides to which it gave 4 to 6 eV, HSE06 missed 14 measured band gaps by 0.4 eV on average, nearly always too narrow, and 28 edges of absorption by as much, either way."}, "notes": ["Real 4f levels can lie within the gap, and absorb light below it.", "Coordinates of k are in the reciprocal axes of the conventional cell.", "The remaining notes are on the crystal's structure and ground state.", "Tb is calculated as trivalent, with its 4f electrons held in the core, so their moment and levels are left out. Its PAW file is pslibrary's, regenerated with an added f projector that was set by agreement with VASP."], "values": {"band_gap_eV": 4.38, "gap_type": "indirect", "valence_top_at": "Γ", "conduction_bottom_at": "zone-boundary point k = (1, 0, −0.5)", "least_direct_gap_eV": 4.53, "least_direct_gap_at": "Γ"}, "structure": {"cell": {"a": 12.014, "b": 5.536, "c": 8.732, "beta": 115.46}, "sites": [["Tb", "2a", 0, 0, 0], ["Tb", "4i", 0.2567, 0, 0.8778], ["Tb", "4i", 0.4991, 0, 0.2911], ["As", "4i", 0.2144, 0, 0.3944], ["O", "4i", 0.3643, 0, 0.4067], ["O", "8j", 0.12, 0.2527, 0.9126], ["O", "8j", 0.1409, 0.2375, 0.243], ["Cl", "2c", 0, 0, 0.5]], "relaxed_in": "r²SCAN", "starting_structure": "a guess, made by putting other elements into another crystal's structure, and relaxing or resizing it with learned potentials"}, "ground_state": {"method": "r²SCAN", "program": "our DFT code", "energy_above_hull_meV_per_atom": 0, "band_gap_eV": 3.66, "magnetic_order_without_4f_moments": "none"}, "notes_on_the_results": {"notes": ["The remaining notes are on the crystal's structure and ground state.", "Tb's filled 4f level can really lie above the anions' bands, and narrow the gap greatly. Tb₂O₃'s measured optical gap is 3.8 eV (quoted by Gillen et al., arXiv:1208.0503), while in our test HSE06 gave 5.1 with Tb's 4f shell frozen."]}, "run_times": {"this_property": ["Our DFT code, HSE06 single point with band energies (18 atoms, 30 k-points, bands at 7 k-points): 3.0 min on 16 vCPUs (Intel Xeon)."]}}